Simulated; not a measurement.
{"formula": "CsFe(CN)3", "space_group": "Fm-3m", "property": "relaxed structure and formation energy", "method": {"name": "r²SCAN", "program": "dft", "known_error": "On compounds other than oxides and halides in our tests, it missed measured formation enthalpies by 0.06 eV per atom and volumes by 1.6% on average. Its competing phases and elements may have used any of our builds. Put on one zero, their energies agreed within 0.13 meV per atom in nine of ten, but about one magnetic run in fifty ended in another state."}, "notes": ["A learned potential took the relaxation's first steps, and DFT finished it. No distortion of lower symmetry was looked for, except any that an order of spins or orbitals brings, so the crystal may be unstable against one.", "The hull is built from a list of measured and predicted phases of these elements, in the same method. Most of those were relaxed by a learned potential and then loosely by DFT, which in a few left the potential's cell as it was.", "In our tests the cohesive energies of 22 transition metals missed by 0.4 eV per atom on average, and a compound carries its elements' errors in proportion.", "A label such as Fe1 counts that element's sites, in the structure's order.", "Our list of phases has no other structure of this formula, so none was compared.", "The gap in r²SCAN is typically 20 to 30% too narrow, by our tests."], "values": {"formation_energy_eV_per_atom": -0.222, "energy_above_hull_meV_per_atom": 0, "cohesive_energy_eV_per_atom": 5.54, "band_gap_eV": 2.81, "gap_is_direct": true, "least_direct_gap_eV": 2.81, "density_g_per_cm3": 3.57, "volume_Å3_per_atom": 15.52, "magnetic_order": "none", "dimensions_of_bonding": 3, "is_polar": false, "nearest_neighbours_Å": {"C–N": 1.17, "Fe–C": 1.89, "Fe–N": 1.93, "Cs–N": 3.57}, "neighbours": {"Cs": "12 N at 3.57 Å and 12 C at 3.58 Å", "Fe1": "6 C at 1.89 Å [FeC₆ octahedron]", "Fe2": "6 N at 1.93 Å [FeN₆ octahedron]", "C": "1 N at 1.17 Å, 1 Fe at 1.89 Å (N–C–Fe 180°) and 4 Cs at 3.58 Å", "N": "1 C at 1.17 Å, 1 Fe at 1.93 Å (C–N–Fe 180°) and 4 Cs at 3.57 Å"}, "lowest_mixture_of_other_formulas": [{"formula": "CsC2N3", "space_group": "P1", "share_of_atoms": 0.375, "formation_energy_eV_per_atom": -0.25, "structure_is_from": "our own calculations"}, {"formula": "FeN", "space_group": "F-43m", "share_of_atoms": 0.25, "formation_energy_eV_per_atom": -0.15, "structure_is_from": "the Materials Project"}, {"formula": "C", "share_of_atoms": 0.219}, {"formula": "Cs2CN2", "space_group": "C2/m", "share_of_atoms": 0.156, "formation_energy_eV_per_atom": -0.566, "structure_is_from": "the Materials Project"}], "energy_above_that_mixture_meV_per_atom": -2}, "structure": {"cell": {"a": 9.977}, "sites": [["Cs", "8c", 0.25, 0.25, 0.25], ["Fe", "4a", 0, 0, 0], ["Fe", "4b", 0.5, 0.5, 0.5], ["C", "24e", 0.1897, 0, 0], ["N", "24e", 0.3069, 0, 0]], "relaxed_in": "r²SCAN", "before_relaxation": {"source": "a calculated one from the Open Quantum Materials Database", "space_group": "Fm-3m", "cell": {"a": 9.941}, "sites": [["Cs", "8c", 0.25, 0.25, 0.25], ["Fe", "4a", 0, 0, 0], ["Fe", "4b", 0.5, 0.5, 0.5], ["C", "24e", 0.1893, 0, 0], ["N", "24e", 0.3081, 0, 0]]}}, "notes_on_the_results": {"notes": ["The formation energy is relative to bcc Cs, ferromagnetic bcc Fe, graphite and N₂ molecules.", "No moments survive from a start with parallel spins. The first, coarse run had moments, which died in the relaxation.", "The band gap is direct, at Γ."]}, "run_times": {"relaxation_and_ground_state": ["The learned potential PET-OMat, first guess at the structure, which DFT may not use (16 atoms): 9 s on 4 vCPUs (AMD EPYC).", "r²SCAN single point (16 atoms, 4×4×4 k-mesh, spin-polarised): 31 s on 4 vCPUs (Intel Xeon).", "r²SCAN relaxation, 2 runs (16 atoms, 6×6×6 k-mesh, spin-polarised): 34 s (8 steps) and 70 s (5 steps) on 16 vCPUs.", "r²SCAN single point (16 atoms, 6×6×6 k-mesh): 5 s on 4 vCPUs (AMD EPYC).", "r²SCAN single point with band energies, 2 runs (16 atoms, 4×4×4 k-mesh): 11 s (bands at 2 k-points) and 15 s (bands at 20 k-points) on 4 vCPUs (Intel Xeon).", "Together these used 32 vCPU-minutes."]}}